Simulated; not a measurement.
{"material": "Au(001) on YAlO₃(100) (orthorhombic perovskite structure)", "family": "metal films on oxides and halides", "design": {"metal": "Au(001)", "substrate": "YAlO3(100)"}, "interface": "Au(001) on YAlO₃(100) (orthorhombic perovskite structure)", "metal_structure": "fcc", "model": "A clean film on a clean face, at 0 K. It is strained to a common cell with at least six of its atoms to a layer, and never to a smaller one or a multiple of that, even where the two lattices match, so it usually meets the face at many different sites. The work of adhesion is the work to part them, or twice the metal's surface energy if that is less. The contact angle follows from it by the Young–Dupré equation.", "method": "r²SCAN+rVV10 with PAW at 450 eV, in the DFT code. The learned potential PET-MAD searched for the face's reconstruction and the film's placing, and DFT relaxed the lowest that it found, with the ceramic's lower half held and the film's outer layers rigid. There is no dipole correction. Each material's crystal and surface energy, and an insulator's band edges, were calculated once beforehand, and aren't among this design's timed runs.", "check_against_measurements": {"summary": "The work of adhesion was compared with published wetting, mostly read at second hand (Harding 1970, Ogino 1973, Li 1992, Gladkikh 2015, and others). Nearly all is of liquid drops, whose works were divided by 0.78, the median ratio of the liquids' measured tensions to the calculated surface energies. On 46 pairs, changes were 0.73 J/m² off, against 0.84 for predicting none, but changes of substrate alone were no better than predicting none, and Fe, Co and Ni on silica came out about 1 J/m² too low. So the least change is supported only for a change of metal. A single contact angle, fitted to all pairs, does better, at 0.60. Pairs that reacted in the laboratory were left out, though some are allowed here, such as Ti on MgO. The angle was not scored, and the height and the barrier are unchecked. Three pairs that were found later, on Y₂O₃ and BaTiO₃, were missed by 0.4 to 0.6 J/m², and leave those figures nearly as they are. Only 16 of the listed crystals were compared, so the rest are unchecked, as are films of Sb, Bi and compounds.", "properties": {"work of adhesion": {"bar": "missed, with an error in a change of 0.73 J/m² where at most 0.45 was allowed, and 73% of signs right where 80% were needed", "least_change_taken_as_resolved": "0.8 J/m²"}}, "failed": {"a work of adhesion's change between two substrates": "an error in a change of 0.68 J/m², against a bar of 0.45 and 0.60 for predicting no change"}}, "work_of_adhesion_J_per_m2": 1.01, "work_to_part_J_per_m2": 1.01, "work_to_part_before_sides_relax_J_per_m2": 1.11, "work_to_part_by_PET_MAD_J_per_m2": 0.58, "given_back_as_sides_relax_J_per_m2": {"film": 0.02, "ceramic": 0.08}, "contact_angle_degrees": 106, "metal_surface_energy_J_per_m2": 1.39, "ceramic_surface_energy_mean_of_both_faces_J_per_m2": 1.93, "first_layer_above_highest_ceramic_atom_angstrom": 2.24, "first_layer_to_nearest_ceramic_atom": {"Au–O": {"least_angstrom": 2.27, "mean_angstrom": 2.78, "film_atoms": 9, "film_atoms_near_the_least": 4, "near_means_within_angstrom": 0.35}, "Au–Y": {"least_angstrom": 2.95, "mean_angstrom": 3.5, "film_atoms": 9, "film_atoms_near_the_least": 3, "near_means_within_angstrom": 0.35}, "Au–Al": {"least_angstrom": 3.4, "mean_angstrom": 3.72, "film_atoms": 9, "film_atoms_near_the_least": 5, "near_means_within_angstrom": 0.35}}, "in_the_top_angstrom_of_a_cell_of_the_bare_face": "4 O, 1 Y and 2 Al", "area_angstrom2": 76.1, "film_principal_strains": [0.0344, -0.0275], "angle_as_laid_between_film_shortest_in_plane_bond_and_face_shortest_repeat_degrees": 35.5, "k_mesh": [3, 3, 1], "electron_barrier_with_HSE06_edges_eV": 3.78, "ceramic_HSE06_gap_on_its_mesh_eV": 7.38, "barrier_range_over_the_middle_atoms_eV": 0.25, "barrier_definition": "The bulk's HSE06 conduction edge, lined up on the electrostatic potential at the slab's middle atoms, less the slab's r²SCAN+rVV10 Fermi level. The range is the span of those atoms' line-ups. That span is between single sites of a thin, relaxed slab, and isn't the mean's error. In 173 test designs the innermost atoms alone moved the mean by at most about 0.25 eV.", "bulk_HSE06_and_r2SCAN_edges_seconds_on_16_CPUs": 37, "crystals": ["YAlO₃ is indexed in Pnma, with a = 5.310 Å, b = 7.362 Å, c = 5.168 Å, as DFT relaxed it. It started from the Materials Project's entry mp-3792, which PET-MAD relaxed first."], "structure_relaxed_by_PET_MAD": {"cell_angstrom": [[-7.362, 5.168, 0.0], [-7.362, -5.168, 0.0], [0.0, 0.0, 29.339]], "elements": ["O", "O", "O", "O", "Y", "Y", "O", "O", "Al", "Al", "Al", "Al", "O", "O", "Y", "Y", "O", "O", "O", "O", "O", "O", "O", "O", "Y", "Y", "O", "O", "Al", "Al", "Al", "Al", "O", "O", "Y", "Y", "O", "O", "O", "O", "O", "O", "O", "O", "Y", "Y", "O", "O", "Al", "Al", "Al", "Al", "O", "O", "Y", "Y", "O", "O", "O", "O", "O", "O", "O", "O", "Y", "Y", "O", "O", "Al", "Al", "Al", "Al", "O", "O", "Y", "Y", "O", "O", "O", "O", "Au", "Au", "Au", "Au", "Au", "Au", "Au", "Au", "Au", "Au", "Au", "Au", "Au", "Au", "Au", "Au", "Au", "Au", "Au", "Au", "Au", "Au", "Au", "Au", "Au", "Au", "Au", "Au", "Au", "Au", "Au", "Au", "Au", "Au", "Au", "Au"], "positions_angstrom": [[-7.246, 1.644, 5.5], [-7.246, -3.524, 5.5], [-3.8, 1.644, 5.5], [-11.162, 1.644, 5.5], [-9.204, -2.726, 6.146], [-9.204, 2.442, 6.146], [-12.885, -0.428, 6.19], [-5.522, -0.428, 6.19], [-7.26, -5.041, 6.499], [-7.26, 0.127, 6.499], [-3.785, 0.127, 6.499], [-11.147, 0.127, 6.499], [-1.841, 0.217, 6.425], [-9.203, 0.217, 6.425], [-5.522, 2.555, 6.552], [-5.522, -2.613, 6.552], [-10.752, -1.499, 7.439], [-3.39, -1.499, 7.439], [-7.655, -1.499, 7.439], [-7.655, 3.669, 7.439], [-4.002, 1.036, 8.054], [-11.364, 1.036, 8.054], [-7.042, 1.036, 8.054], [-7.042, -4.132, 8.054], [-9.203, -0.115, 8.748], [-1.841, -0.115, 8.748], [-5.522, 3.032, 8.93], [-5.522, -2.137, 8.93], [-7.33, -2.571, 9.038], [-7.33, 2.597, 9.038], [-3.714, 2.597, 9.038], [-3.714, -2.571, 9.038], [-9.203, -2.997, 9.087], [-9.203, 2.172, 9.087], [-5.522, 0.053, 9.427], [-12.884, 0.053, 9.427], [-7.685, -1.067, 10.169], [-7.685, 4.102, 10.169], [-10.72, -1.067, 10.169], [-3.358, -1.067, 10.169], [-7.05, 1.524, 10.684], [-7.05, -3.643, 10.687], [-3.994, 1.525, 10.686], [-11.357, 1.525, 10.685], [-9.202, -2.532, 11.376], [-9.206, 2.627, 11.373], [-12.886, -0.426, 11.678], [-5.519, -0.425, 11.674], [-0.018, -0.005, 11.781], [-7.372, -0.005, 11.788], [-3.666, -0.006, 11.781], [-11.031, -0.002, 11.788], [-1.843, 0.444, 11.913], [-9.201, 0.435, 11.913], [-5.521, 2.482, 12.077], [-5.521, -2.682, 12.085], [-10.715, -1.563, 12.778], [-3.354, -1.566, 12.769], [-7.684, -1.568, 12.777], [-7.695, 3.604, 12.768], [-3.997, 1.045, 13.457], [-11.368, 1.043, 13.442], [-7.037, 1.039, 13.445], [-7.053, -4.131, 13.458], [-9.194, -0.038, 14.221], [-1.853, -0.018, 14.223], [-5.526, 2.906, 14.349], [-5.517, -2.279, 14.369], [-7.44, -2.49, 14.336], [-7.455, 2.663, 14.307], [-10.963, -2.491, 14.327], [-3.59, -2.493, 14.323], [-9.204, -3.014, 14.602], [-9.205, 2.121, 14.581], [-5.5, -0.073, 14.921], [-12.904, -0.077, 14.872], [-7.533, -0.986, 15.358], [-7.569, 4.14, 15.362], [-10.876, -0.987, 15.358], [-3.5, -0.997, 15.357], [-7.757, 3.561, 17.594], [-10.338, 5.34, 17.662], [-11.882, 2.952, 17.67], [-13.571, 0.802, 17.635], [-12.72, 6.947, 17.49], [-14.404, 4.738, 17.663], [-15.988, 2.374, 17.69], [-9.475, 1.308, 17.684], [-18.523, 4.15, 17.634], [-5.768, 3.869, 19.675], [-8.23, 5.573, 19.702], [-9.852, 3.324, 19.694], [-11.501, 0.991, 19.725], [-10.722, 7.334, 19.681], [-12.358, 5.027, 19.705], [-13.976, 2.748, 19.737], [-14.774, 6.773, 19.666], [-16.438, 4.453, 19.699], [-7.831, 3.607, 21.789], [-10.285, 5.33, 21.789], [-11.921, 3.033, 21.789], [-13.557, 0.736, 21.789], [-12.739, 7.052, 21.789], [-14.375, 4.755, 21.789], [-16.011, 2.458, 21.789], [-9.467, 1.31, 21.789], [-18.465, 4.181, 21.789], [-5.786, 3.894, 23.839], [-8.24, 5.617, 23.839], [-9.876, 3.32, 23.839], [-11.512, 1.023, 23.839], [-10.694, 7.34, 23.839], [-12.33, 5.043, 23.839], [-13.966, 2.746, 23.839], [-14.784, 6.765, 23.839], [-16.42, 4.468, 23.839]]}, "structure_relaxed_by_DFT": {"cell_angstrom": [[-7.362, 5.168, 0.0], [-7.362, -5.168, 0.0], [0.0, 0.0, 29.339]], "elements": ["O", "O", "O", "O", "Y", "Y", "O", "O", "Al", "Al", "Al", "Al", "O", "O", "Y", "Y", "O", "O", "O", "O", "O", "O", "O", "O", "Y", "Y", "O", "O", "Al", "Al", "Al", "Al", "O", "O", "Y", "Y", "O", "O", "O", "O", "O", "O", "O", "O", "Y", "Y", "O", "O", "Al", "Al", "Al", "Al", "O", "O", "Y", "Y", "O", "O", "O", "O", "O", "O", "O", "O", "Y", "Y", "O", "O", "Al", "Al", "Al", "Al", "O", "O", "Y", "Y", "O", "O", "O", "O", "Au", "Au", "Au", "Au", "Au", "Au", "Au", "Au", "Au", "Au", "Au", "Au", "Au", "Au", "Au", "Au", "Au", "Au", "Au", "Au", "Au", "Au", "Au", "Au", "Au", "Au", "Au", "Au", "Au", "Au", "Au", "Au", "Au", "Au", "Au", "Au"], "positions_angstrom": [[-7.246, 1.644, 5.5], [-7.246, -3.524, 5.5], [-3.8, 1.644, 5.5], [-11.162, 1.644, 5.5], [-9.204, -2.726, 6.146], [-9.204, 2.442, 6.146], [-12.885, -0.428, 6.19], [-5.522, -0.428, 6.19], [-7.26, -5.041, 6.499], [-7.26, 0.127, 6.499], [-3.785, 0.127, 6.499], [-11.147, 0.127, 6.499], [-1.841, 0.217, 6.425], [-9.203, 0.217, 6.425], [-5.522, 2.555, 6.552], [-5.522, -2.613, 6.552], [-10.752, -1.499, 7.439], [-3.39, -1.499, 7.439], [-7.655, -1.499, 7.439], [-7.655, 3.669, 7.439], [-4.002, 1.036, 8.054], [-11.364, 1.036, 8.054], [-7.042, 1.036, 8.054], [-7.042, -4.132, 8.054], [-9.203, -0.115, 8.748], [-1.841, -0.115, 8.748], [-5.522, 3.032, 8.93], [-5.522, -2.137, 8.93], [-7.33, -2.571, 9.038], [-7.33, 2.597, 9.038], [-3.714, 2.597, 9.038], [-3.714, -2.571, 9.038], [-9.203, -2.997, 9.087], [-9.203, 2.172, 9.087], [-5.522, 0.053, 9.427], [-12.884, 0.053, 9.427], [-7.685, -1.067, 10.169], [-7.685, 4.102, 10.169], [-10.72, -1.067, 10.169], [-3.358, -1.067, 10.169], [-7.05, 1.524, 10.674], [-7.049, -3.643, 10.679], [-3.992, 1.525, 10.676], [-11.356, 1.525, 10.676], [-9.201, -2.531, 11.374], [-9.206, 2.63, 11.373], [-12.886, -0.422, 11.676], [-5.519, -0.422, 11.673], [-0.018, 0.001, 11.776], [-7.373, 0.0, 11.781], [-3.664, 0.001, 11.778], [-11.03, 0.003, 11.781], [-1.84, 0.446, 11.898], [-9.202, 0.438, 11.895], [-5.521, 2.488, 12.064], [-5.52, -2.68, 12.078], [-10.715, -1.556, 12.766], [-3.356, -1.559, 12.761], [-7.684, -1.562, 12.767], [-7.69, 3.61, 12.756], [-3.992, 1.049, 13.424], [-11.368, 1.047, 13.42], [-7.04, 1.043, 13.415], [-7.05, -4.125, 13.435], [-9.199, -0.039, 14.208], [-1.844, -0.018, 14.217], [-5.526, 2.888, 14.33], [-5.516, -2.282, 14.355], [-7.437, -2.486, 14.322], [-7.458, 2.661, 14.287], [-10.961, -2.494, 14.306], [-3.591, -2.49, 14.31], [-9.201, -3.009, 14.584], [-9.207, 2.125, 14.556], [-5.499, -0.07, 14.872], [-12.903, -0.091, 14.839], [-7.52, -0.973, 15.331], [-7.562, 4.136, 15.332], [-10.884, -0.986, 15.323], [-3.504, -0.985, 15.335], [-7.745, 3.541, 17.554], [-10.332, 5.327, 17.592], [-11.905, 2.951, 17.601], [-13.565, 0.783, 17.581], [-12.723, 6.949, 17.428], [-14.433, 4.745, 17.599], [-15.996, 2.358, 17.614], [-9.495, 1.322, 17.599], [-18.479, 4.134, 17.583], [-5.764, 3.856, 19.584], [-8.236, 5.567, 19.616], [-9.864, 3.313, 19.603], [-11.502, 0.983, 19.639], [-10.718, 7.32, 19.603], [-12.364, 5.017, 19.605], [-13.986, 2.745, 19.643], [-14.785, 6.763, 19.596], [-16.439, 4.448, 19.606], [-7.834, 3.596, 21.664], [-10.288, 5.319, 21.664], [-11.925, 3.022, 21.664], [-13.561, 0.724, 21.664], [-12.743, 7.041, 21.664], [-14.379, 4.744, 21.664], [-16.015, 2.447, 21.664], [-9.47, 1.299, 21.664], [-18.469, 4.17, 21.664], [-5.789, 3.883, 23.714], [-8.244, 5.606, 23.714], [-9.88, 3.309, 23.714], [-11.516, 1.012, 23.714], [-10.698, 7.329, 23.714], [-12.334, 5.032, 23.714], [-13.97, 2.734, 23.714], [-14.788, 6.754, 23.714], [-16.424, 4.457, 23.714]]}, "run_times": ["search of a film's placings with PET-MAD (116 atoms): 61 s on 16 vCPUs (AMD EPYC).", "r²SCAN+rVV10 relaxation of a slab, 5 runs (36 to 116 atoms): 53 to 192 s each on 16 vCPUs (AMD EPYC).", "r²SCAN+rVV10 levels of a slab (116 atoms): 108 s on 16 vCPUs (AMD EPYC)."]}